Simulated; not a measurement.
{"formula": "V6CuAl5", "space_group": "Immm", "property": "magnetic moments under pressure", "method": {"name": "r²SCAN, from cells of slightly less and more volume with the shape and atoms relaxed, at 0 K", "program": "dft", "known_error": "In our tests of r²SCAN on three strongly magnetic metals, the net moment's fall with pressure was within 12% of the measured one in two of them, but three times too small in YFe₂, and in 29 crystals whose d ln m/d ln V was 1 or more, another meta-GGA found no magnetic order in half, and typically differed by a factor of two in the rest."}, "notes": ["r²SCAN can give V, Cr or Mn moments that are too large, or that the real metal lacks, and may then make it far too soft. In one test, on ten metals in which a third or more of the atoms were of those elements and had at least 1 μB, three bulk moduli were 24 to 43% below the measured ones, and the rest within 18%.", "The remaining notes are on the crystal's structure and ground state.", "r²SCAN can give a metal moments that are too large, or that the real one lacks, and can choose the wrong order.", "r²SCAN's large moments on V made several metals' volumes over 5% too large in our tests."], "structure": {"cell": {"a": 4.026, "b": 8.125, "c": 10.488}, "sites": [["V", "4g", 0, 0.2667, 0], ["V", "8l", 0, 0.2433, 0.3319], ["Cu", "2b", 0, 0.5, 0.5], ["Al", "2c", 0.5, 0.5, 0], ["Al", "4i", 0, 0, 0.1475], ["Al", "4j", 0.5, 0, 0.3238]], "relaxed_in": "r²SCAN", "starting_structure": "a calculated one from the Alexandria database"}, "values": {"log_moment_slope_with_log_volume": 1.77, "hydrostatic_bulk_modulus_GPa": 123}, "ground_state": {"method": "r²SCAN", "program": "dft", "energy_above_hull_meV_per_atom": 0, "magnetic_order": "antiferromagnetic"}, "notes_on_the_results": {"notes": ["With 2% less and more volume (steps of 0.02 in ln V), and the shape and atoms relaxed, in the same magnetic order, the pressure changes by +2.56 and −2.35 GPa, which is a bulk modulus of 123 GPa. Each 1% of volume changes a by 0.37%, b by 0.28% and c by 0.34%.", "The integral of the spin density's size, which is 1.06 μB per atom, changes by −3.59% when squeezed and by +3.48% when stretched, so d ln m/d ln V is 1.77."]}, "run_times": {"this_property": ["r²SCAN relaxation in a fixed cell, 8 runs (12 atoms, 576 k-points, spin-polarised): from 28 s (1 step) to 71 s (3 steps) on 16 vCPUs (AMD EPYC), summing to 5.8 min."]}}